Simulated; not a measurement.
{"formula": "AgSnF5", "space_group": "C2/c", "property": "band gap", "method": {"name": "HSE06, without phonons or spin–orbit coupling, but for the values that name the coupling", "program": "dft", "known_error": "In our tests on 80 compounds of Cu or Ag, HSE06 missed the measured gap by 0.35 eV on average, and was usually too narrow."}, "notes": ["The change that spin–orbit coupling makes to the gap is from HSE06 made self-consistent with it."], "caution": "The crystal's structure or ground state is in some doubt; see the notes after the results.", "structure": {"cell": {"a": 9.196, "b": 6.722, "c": 8.168, "beta": 113.82}, "sites": [["Ag", "4e", 0, 0.5148, 0.25], ["Sn", "4a", 0, 0, 0], ["F", "4e", 0, 0.9694, 0.25], ["F", "8f", 0.0455, 0.2842, 0.503], ["F", "8f", 0.2248, 0.0607, 0.1089]], "relaxed_in": "r²SCAN", "starting_structure": "a calculated one from the Open Quantum Materials Database"}, "values": {"band_gap_eV": 3.27, "gap_type": "direct", "valence_top_at": "Γ", "conduction_bottom_at": "Γ", "least_direct_gap_eV": 3.27, "band_gap_with_spin_orbit_eV": 3.19, "least_direct_gap_with_spin_orbit_eV": 3.19}, "ground_state": {"method": "r²SCAN", "program": "dft", "energy_above_hull_meV_per_atom": 2, "band_gap_eV": 1.84, "band_gap_with_spin_orbit_eV": 1.76, "magnetic_order": "none"}, "notes_on_the_results": {"notes": ["The remaining notes are on the crystal's structure and ground state.", "The crystal's relaxation moved far from the starting structure."]}, "run_times": {"this_property": ["HSE06 single point with band energies (14 atoms, 48 k-points, bands at 3 k-points): 20 s on 16 vCPUs (AMD EPYC).", "HSE06 single point (14 atoms, 18 k-points): 9 s on 16 vCPUs (AMD EPYC).", "HSE06+SOC single point (14 atoms, 18 k-points): 55 s on 16 vCPUs (AMD EPYC).", "Together these used 22 vCPU-minutes."]}}